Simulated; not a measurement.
{"formula": "Ba2La2Cu2Ti2O11", "space_group": "P4/mmm", "property": "orbital make-up of the electronic states", "method": {"name": "r²SCAN+U (U = 3 eV on Cu and 1.4 eV on Ti), with Löwdin's projections of the states", "program": "our DFT code", "known_error": "In our tests on eleven compounds of Cr to Ni, VASP's U, which acts on other orbitals than our DFT code's, gave the d states 1 to 9 points more of the valence edge, in one made the lowest empty state another band's, and moved the d states' centre up by up to 0.4 eV and the anion's p down by up to 0.6 in the five where those were compared, while another choice of orbitals often changes a share by 10 to 60% of itself."}, "notes": ["Our DFT code projects the states on free atoms' orbitals, made orthogonal by Löwdin's method, and our own script averages over energy, so counts and shares are approximate.", "A shell's centre is the mean energy of the middle 80% of its filled states, over all its element's atoms, and its marks are the means around their 10% and 90% points. Its count includes its share of the bonds, so a formally empty shell has one too.", "What a shell has below the lowest energy that is counted, as in the 2s bands of N, O and F, is left out, so its count can be short.", "Energies are from the valence-band top, and states are counted down to −12 eV, or −17 for Ba 5p. A shell may have gaps between its marks, so its centre is a mean and needn't be a level. Weight in a distant band can pull a mark far out, and the centre too.", "The U lowers the filled states of the shell that it acts on and raises the empty ones, so these figures depend on its size.", "The shares of the highest filled and the lowest empty state are means over any states that are degenerate with them. Those within 0.3 eV can differ, since a flatter band nearby can outweigh that state.", "The rest of the states lies in shells that aren't named, such as most elements' outer s, or in no orbital, as between the atoms. Most metals' empty p shells aren't projected on, so their neighbours' counts and shares take in part of that weight.", "The empty d shell of Ba is projected on for the shares, and not for the counts.", "The d shells of Ba and La are wide enough to take in part of the neighbours' states, so their weight in the filled states can be too high.", "The f shell of La is empty in the free atom, so its count is mixed in from other states, and its weight in the filled states depends much on the projection.", "These states are calculated without spin–orbit coupling, which would split Ba 5p.", "The remaining notes are on the crystal's structure and ground state.", "In our tests on ten oxides and oxychlorides of divalent Cu, the gap in r²SCAN with a U missed measured ones by 0.4 eV on average, and was from 1.0 too narrow to 0.4 too wide.", "r²SCAN+U can choose the wrong magnetic order, or give one to a crystal that really has none."], "caution": "The crystal's structure or ground state is in some doubt; see the notes after the results.", "structure": {"cell": {"a": 3.934, "c": 15.902}, "sites": [["Ba", "2g", 0, 0, 0.2662], ["La", "1a", 0, 0, 0], ["La", "1b", 0, 0, 0.5], ["Cu", "2h", 0.5, 0.5, 0.3883], ["Ti", "2h", 0.5, 0.5, 0.1272], ["O", "1c", 0.5, 0.5, 0], ["O", "2h", 0.5, 0.5, 0.2429], ["O", "4i", 0, 0.5, 0.115], ["O", "4i", 0, 0.5, 0.4008]], "relaxed_in": "r²SCAN+U (U = 3 eV on Cu and 1.4 eV on Ti)", "starting_structure": "a calculated one from the Materials Project"}, "values": {"filled_shells": {"Ba 5p": {"electrons_per_atom": 5.9, "centre_eV": -11.04, "lower_mark_eV": -11.3, "upper_mark_eV": -9.9}, "La 5d": {"electrons_per_atom": 1.1, "centre_eV": -2.97, "lower_mark_eV": -4.9, "upper_mark_eV": -1.3}, "La 4f": {"electrons_per_atom": 0.2, "centre_eV": -1.8, "lower_mark_eV": -4.1, "upper_mark_eV": -0.7}, "Cu 3d": {"electrons_per_atom": 9.2, "centre_eV": -3.6, "lower_mark_eV": -5.2, "upper_mark_eV": -1.3}, "Ti 3d": {"electrons_per_atom": 1.9, "centre_eV": -3.6, "lower_mark_eV": -4.7, "upper_mark_eV": -1.9}, "O 2p": {"electrons_per_atom": 5.0, "centre_eV": -2.45, "lower_mark_eV": -4.6, "upper_mark_eV": -0.8}}, "shares_within_0.3_eV_of_the_valence_band_top_percent": {"O 2p": 72, "Cu 3d": 22, "La 4f": 1, "La 5d": 1, "the rest": 4}, "shares_within_0.3_eV_of_the_conduction_band_bottom_percent": {"Cu 3d": 66, "O 2p": 19, "La 4f": 1, "La 5d": 1, "the rest": 13}, "shares_of_the_highest_filled_state_percent": {"O 2p": 75, "Cu 3d": 20, "La 4f": 1, "La 5d": 1, "the rest": 3}, "shares_of_the_lowest_empty_state_percent": {"Cu 3d": 69, "O 2p": 14, "La 4f": 1, "La 5d": 1, "the rest": 15}}, "ground_state": {"method": "r²SCAN+U", "program": "our DFT code", "energy_above_hull_meV_per_atom": 0, "magnetic_order": "antiferromagnetic"}, "notes_on_the_results": {"notes": ["The highest energy at which Ba 5p holds most of the states is −10.69 eV, and the next band begins 4.35 eV above that.", "The remaining notes are on the crystal's structure and ground state.", "The electrons with a U may settle in several states, and this is the lowest that a search found in this cell."]}, "run_times": {"this_property": ["Our DFT code, r²SCAN+U single point with density of states, 2 runs (38 atoms, 5×5×5 k-mesh, 10×10×10 k-mesh for the density of states, spin-polarised): 6.7 to 23 min each on 16 vCPUs (AMD EPYC).", "Of these, the runs added for the analysis of the shells (methods run: r²SCAN+U) used 1.8 vCPU-hours.", "Of these, the runs added for the analysis of the band edges (methods run: r²SCAN+U) used 6.2 vCPU-hours.", "A calculation may also rest on runs that weren't added for it."]}}